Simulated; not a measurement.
{"formula": "LaRh3BAs", "space_group": "Cmcm", "property": "Bader charges", "method": {"name": "r²SCAN, with Bader's analysis of the density", "program": "our DFT code", "known_error": "In our tests on over 100 crystals, our DFT code's and VASP's mean charges of an element differed by 0.01 e in the median, and by about 0.3 e at most, in perchlorates, where our DFT code's match a calculation with all the electrons."}, "notes": ["Sites are numbered by element in the order of the structure's list, and are given only where an element's atoms differ by 0.05 e or more.", "A Bader charge is not an oxidation state: in a salt it's usually smaller, and in an alloy it also counts how the atoms share the space.", "Our own script averages the atoms' charges, and gives any maximum of the density on a bond between two like atoms of a non-metal or metalloid to those atoms.", "Electrons between the atoms, as in an electride, count as an atom's unless the density has a maximum there."], "structure": {"cell": {"a": 5.73, "b": 12.192, "c": 5.819}, "sites": [["La", "4c", 0, 0.2414, 0.25], ["Rh", "4c", 0, 0.6877, 0.25], ["Rh", "8e", 0.2514, 0, 0], ["B", "4c", 0, 0.519, 0.25], ["As", "4c", 0, 0.8827, 0.25]], "relaxed_in": "r²SCAN", "starting_structure": "a calculated one from the Alexandria database"}, "values": {"mean_charges_e": {"La": 1.61, "Rh": -0.49, "B": 0.13, "As": -0.28}, "charges_of_unlike_sites_e": {"Rh1": -0.79, "Rh2": -0.34}, "mean_basin_volumes_Å3": {"La": 20.9, "Rh": 18.6, "B": 7.2, "As": 17.8}}, "ground_state": {"method": "r²SCAN", "program": "our DFT code", "energy_above_hull_meV_per_atom": 70, "magnetic_order": "none"}, "run_times": {"this_property": ["Our DFT code, r²SCAN single point with Bader charges (12 atoms, 480 k-points): 18 s on 16 vCPUs (AMD EPYC)."]}}